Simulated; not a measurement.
{"material": "amorphous Si₅₀H₂₇N₁₃B₁₀ at 1.971 g/cm³", "nominal_atomic_percent": {"B": 10.0, "H": 27.0, "N": 13.0, "Si": 50.0}, "how_its_cells_were_made": "Learned potentials (NEPs) cooled 6 melts of about 123 atoms (starting temperature 2700 to 3400 K) at 6.3 to 25 K/ps, at the stated density. Of several coolings of each, the amorphous one of lowest energy was annealed by the learned potential PET-MAD. The amorphous ones were 6 from NEP89. VASP, in r²SCAN+rVV10 without spin, then relaxed each glass's atoms at 0 K. Springs hindered gas molecules from forming while it was hot. The density is an input. So fast a quench leaves far more dangling bonds than a real film has, and the composition may really crystallise or unmix.", "cell": "Number 3 of 6. One cell's values scatter about the glass's.", "atoms_in_the_cell": {"B": 12, "H": 34, "N": 16, "Si": 62}, "structure": {"method": "A learned potential's quench, last relaxed in r²SCAN+rVV10 by our DFT code.", "cubic_cell_side_angstrom": 12.151, "positions_angstrom": {"B": [[6.48, 5.9, 6.22], [9.16, 1.95, 4.05], [9.76, 1.07, 11.86], [1.62, 11.94, 5.06], [2.18, 2.24, 6.85], [11.02, 0.89, 1.83], [1.38, 4.17, 10.14], [5.15, 6.17, 9.68], [7.56, 4.73, 3.18], [5.01, 0.01, 4.08], [1.81, 8.32, 2.86], [12.11, 8.97, 5.98]], "H": [[8.2, 4.97, 4.17], [5.23, 8.53, 5.48], [2.72, 1.2, 9.6], [3.18, 11.36, 1.06], [1.26, 1.46, 6.81], [10.94, 3.68, 11.56], [2.05, 9.13, 3.71], [4.67, 11.05, 3.68], [10.94, 0.67, 6.66], [2.18, 9.63, 1.3], [1.28, 3.88, 11.3], [5.82, 5.02, 1.07], [10.19, 11.26, 3.97], [11.51, 9.17, 3.05], [12.02, 10.06, 5.51], [2.08, 0.56, 4.26], [0.44, 2.27, 1.77], [5.64, 2.71, 3.1], [6.53, 4.85, 5.63], [1.63, 2.9, 4.58], [0.75, 7.4, 8.91], [6.06, 2.4, 6.21], [0.51, 10.75, 2.54], [6.21, 0.03, 4.33], [1.71, 5.32, 4.84], [4.06, 6.66, 4.61], [0.44, 11.79, 5.07], [4.4, 3.68, 4.96], [10.82, 1.06, 0.37], [11.61, 1.72, 9.63], [1.52, 7.19, 3.14], [0.71, 4.13, 1.05], [8.88, 11.65, 6.17], [6.38, 4.67, 3.3]], "N": [[4.58, 4.11, 7.58], [1.21, 8.61, 6.65], [9.74, 5.53, 5.93], [9.54, 2.55, 5.26], [1.85, 3.62, 7.23], [11.64, 2.18, 2.12], [2.65, 4.46, 9.62], [0.18, 5.87, 6.98], [11.16, 3.36, 6.9], [2.52, 11.29, 5.95], [3.51, 1.75, 6.49], [2.84, 6.4, 7.68], [10.96, 8.12, 5.88], [1.89, 8.68, 1.5], [11.53, 4.21, 4.09], [0.15, 4.31, 9.39]], "Si": [[9.96, 8.22, 0.48], [2.5, 12.08, 10.35], [5.42, 7.12, 5.03], [0.26, 4.23, 7.65], [9.56, 0.19, 3.15], [2.19, 0.2, 0.51], [5.9, 5.21, 8.03], [6.49, 9.52, 1.63], [6.02, 7.22, 11.14], [11.69, 6.6, 0.01], [5.25, 6.42, 1.07], [7.57, 3.86, 9.18], [4.52, 2.83, 11.58], [8.61, 1.77, 8.58], [8.98, 11.38, 12.01], [1.17, 4.2, 4.06], [10.8, 3.57, 2.65], [9.04, 5.57, 9.95], [8.34, 2.19, 0.46], [10.8, 6.62, 6.77], [1.29, 7.09, 7.54], [10.37, 0.95, 9.97], [3.09, 5.82, 0.56], [4.94, 1.46, 2.69], [3.21, 2.22, 1.31], [10.6, 6.21, 2.09], [3.02, 4.67, 7.95], [10.45, 4.07, 5.47], [8.31, 6.57, 6.2], [11.02, 10.78, 9.6], [8.25, 10.34, 6.51], [6.78, 3.17, 11.29], [11.13, 4.81, 10.61], [10.15, 1.93, 6.8], [5.57, 0.91, 10.82], [7.86, 11.29, 1.89], [9.31, 8.5, 5.2], [3.82, 7.37, 8.81], [6.85, 0.17, 8.95], [4.07, 10.3, 10.33], [4.71, 3.01, 6.26], [1.99, 4.19, 1.82], [2.35, 8.68, 10.26], [5.9, 11.09, 7.11], [0.13, 11.53, 1.34], [1.68, 7.62, 0.12], [4.0, 0.16, 5.83], [4.38, 9.55, 8.08], [1.16, 10.51, 9.2], [2.22, 10.03, 7.15], [5.99, 9.53, 11.41], [6.36, 7.51, 2.8], [6.38, 0.71, 0.9], [9.25, 7.26, 8.35], [8.52, 3.16, 2.54], [8.22, 6.8, 11.78], [7.74, 10.56, 10.23], [11.0, 10.22, 11.93], [9.17, 9.59, 8.63], [3.94, 4.92, 10.68], [10.29, 8.32, 2.98], [8.18, 6.13, 1.89]]}}, "density": {"method": "It's an input.", "g_per_cm3": 1.97}, "pressure": {"method": "The static pressure at that density, in r²SCAN+rVV10 by our DFT code.", "known_error": "It was within 1.5 GPa of VASP's in 19 films. It depends on the quench, and isn't a prediction of a deposited film's stress.", "gpa": -0.6}, "thermal_conductivity": {"method": "Calculated by the harmonic theory of Allen and Feldman, in r²SCAN+rVV10 without spin, by our plane-wave PAW DFT code. That relaxed the cell's atoms again at its volume, to 0.003 eV/Å, and found its force constants by perturbation theory, at 500 eV and the k-point (¼, ¼, ¼). They were interpolated to 4×4×4 wavevectors. The long-ranged forces of the Born charges are left out in this cell, where the filled and empty levels at that k-point, which may be a defect's, lie within 0.5 eV, and the levels there are smeared by 0.05 eV. A mode's diffusivity sums its couplings to the others by the heat flux, and we gave that sum's delta function a Gaussian's standard deviation of 1.2 meV, which is four spacings of the lower half of the modes. The modes have Bose–Einstein statistics, and the structure is frozen at every temperature. Anharmonicity, the long free paths of sound waves, any electrons' heat and a film's interfaces are left out.", "known_error": "It failed its check, and can read far too low. For 17 films of silicon nitride, silicon and carbon at room temperature, it gave a median 0.7 of the measured value, and 0.4 to 1.0 for eight in ten. It told them apart no better than one constant does. Hydrogenated silicon came out at a third of the measured value, and a bulk diamond-like carbon at under a tenth. Three carbon films read 0.8 to 1.5 at room temperature, and 0.4 to 0.9 at 100 K.", "at_300_k_w_per_m_k": 0.551, "along_x_y_and_z_at_300_k_w_per_m_k": [0.608, 0.541, 0.505], "by_temperature_w_per_m_k": {"100 K": 0.324, "150 K": 0.426, "200 K": 0.487, "250 K": 0.526, "300 K": 0.551, "400 K": 0.58, "500 K": 0.595, "600 K": 0.604}}, "run_times": ["r²SCAN+rVV10 relaxation, perturbation theory and Allen–Feldman sums in our DFT code (124 atoms): 1,784 s on 16 vCPUs (AMD EPYC)."]}